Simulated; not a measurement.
{"formula": "VAu6In", "space_group": "P4/mmm", "property": "relaxed structure and formation energy", "method": {"name": "r²SCAN", "program": "dft", "known_error": "On magnetic metals in our tests, it missed measured formation enthalpies by 0.08 eV per atom and volumes by 2% on average. Its competing phases and elements may have used any of our builds. Put on one zero, their energies agreed within 0.13 meV per atom in nine of ten, but about one magnetic run in fifty ended in another state."}, "notes": ["A learned potential took the relaxation's first steps, and DFT finished it. No distortion of lower symmetry was looked for, except any that an order of spins or orbitals brings, so the crystal may be unstable against one.", "The values with spin–orbit coupling rest on a further run, with no atom moved and the spins started along c. All the others leave it out.", "The hull is built from a list of measured and predicted phases of these elements, in the same method. Most of those were relaxed by a learned potential and then loosely by DFT, which in a few left the potential's cell as it was.", "In our tests the cohesive energies of 22 transition metals missed by 0.4 eV per atom on average, and a compound carries its elements' errors in proportion.", "The states at the Fermi level are averaged over about 0.1 eV.", "A label such as Au1 counts that element's sites, in the structure's order.", "The formation energy is relative to bcc V, fcc Au and tetragonal In.", "Our list of phases has no other structure of this formula, so none was compared.", "r²SCAN can give a metal moments that are too large, or that the real one lacks, and can choose the wrong order."], "values": {"formation_energy_eV_per_atom": -0.074, "energy_above_hull_meV_per_atom": 64, "cohesive_energy_eV_per_atom": 3.52, "band_gap_eV": 0.0, "states_at_fermi_level_per_eV_per_atom": 0.45, "unenhanced_sommerfeld_coefficient_mJ_per_K2_per_mol_of_atoms": 1.07, "density_g_per_cm3": 15.72, "volume_Å3_per_atom": 17.79, "magnetic_order": "antiferromagnetic", "kind_of_order_is_decided_in_this_method": true, "net_moment_μB_per_formula_unit": 0.0, "formation_energy_with_spin_orbit_eV_per_atom": -0.08, "band_gap_with_spin_orbit_eV": 0.0, "states_at_fermi_level_with_spin_orbit_per_eV_per_atom": 0.46, "dimensions_of_bonding": 3, "is_polar": false, "nearest_neighbours_Å": {"Au–Au": 2.87, "V–Au": 2.87, "Au–In": 2.94}, "neighbours": {"V": "12 Au (8 at 2.87 and 4 at 2.94 Å) [cuboctahedron]", "Au1": "8 Au at 2.87 Å and 4 V at 2.94 Å [cuboctahedron]", "Au2": "4 In at 2.94 Å and 8 Au at 2.98 Å [cuboctahedron]", "Au3": "2 V at 2.87 Å, 8 Au (2 at 2.87, 4 at 2.94 and 2 at 2.98 Å) and 2 In at 2.98 Å [cuboctahedron]", "In": "12 Au (4 at 2.94 and 8 at 2.98 Å) [cuboctahedron]"}, "lowest_mixture_of_other_formulas": [{"formula": "VAu3", "space_group": "P4/mmm", "share_of_atoms": 0.5, "formation_energy_eV_per_atom": -0.134, "structure_is_from": "Alexandria"}, {"formula": "Au10In3", "space_group": "P6_3/m", "share_of_atoms": 0.464, "formation_energy_eV_per_atom": -0.131, "structure_is_from": "the Materials Project"}, {"formula": "AuIn", "space_group": "Cmcm", "share_of_atoms": 0.036, "formation_energy_eV_per_atom": -0.28, "structure_is_from": "our own calculations"}], "energy_above_that_mixture_meV_per_atom": 64}, "structure": {"cell": {"a": 4.163, "c": 8.213}, "sites": [["V", "1a", 0, 0, 0], ["Au", "1c", 0.5, 0.5, 0], ["Au", "1d", 0.5, 0.5, 0.5], ["Au", "4i", 0, 0.5, 0.2403], ["In", "1b", 0, 0, 0.5]], "relaxed_in": "r²SCAN", "before_relaxation": {"source": "a calculated one from the Alexandria database", "space_group": "P4/mmm", "cell": {"a": 4.227, "c": 8.169}, "sites": [["V", "1a", 0, 0, 0], ["Au", "1c", 0.5, 0.5, 0], ["Au", "1d", 0.5, 0.5, 0.5], ["Au", "4i", 0, 0.5, 0.2406], ["In", "1b", 0, 0, 0.5]]}}, "run_times": {"relaxation_and_ground_state": ["The learned potential PET-OMat, first guess at the structure, which DFT may not use (8 atoms): 9 s on 4 vCPUs (AMD EPYC).", "r²SCAN single point, 9 runs: from 10 s (8 atoms, 64 k-points, spin-polarised) to 34 s (8 atoms, 576 k-points, spin-polarised) on 4 vCPUs (AMD EPYC), summing to 3.1 min.", "r²SCAN single point, 4 runs (16 atoms, spin-polarised): from 14 s (196 k-points, light settings) to 19 s (150 k-points, light settings) on 16 vCPUs (AMD EPYC), summing to 66 s.", "r²SCAN relaxation, 2 runs (294 k-points, spin-polarised, 5 steps): 16 s (8 atoms) and 31 s (16 atoms) on 16 vCPUs (AMD EPYC).", "r²SCAN single point with band energies (16 atoms, 294 k-points, bands at 97 k-points, spin-polarised): 35 s on 16 vCPUs (AMD EPYC).", "r²SCAN single point with density of states (16 atoms, 64 k-points, 512-point k-mesh for the density of states, spin-polarised): 18 s on 16 vCPUs (AMD EPYC).", "r²SCAN+SOC single point with density of states (16 atoms, 64 k-points, 512-point k-mesh for the density of states): 58 s on 16 vCPUs (AMD EPYC).", "Together these used 73 vCPU-minutes."]}}